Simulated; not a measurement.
{"formula": "K2UO4", "space_group": "I4/mmm", "property": "point defect", "of": {"defect": "Sm on U's site"}, "method": {"name": "HSE06 supercell at one k-point, with the atoms held where r²SCAN left them after a search in PBEsol, and corrected for its size, with the 4f electrons of Sm held in the core, as many as Sm³⁺ has", "program": "VASP 6.6.1, with our DFT code for the band gap and the permittivities, and pydefect 0.10.1 for the correction", "known_error": "This sort of defect wasn't checked systematically, but donors' levels deeper than 0.1 eV were 0.3 eV from measured ones on average, and anion vacancies' 0.5 eV; any level at which the 4f shell of Sm gains or loses an electron is missing, and so is any charge that needs one."}, "notes": ["Charges from +1 to −3 were calculated, in a supercell of 49 atoms whose images lie 9.5 Å apart. There, at one mean-value k-point, away from Γ, VASP relaxed 18 defect structures with PBEsol, and then, with r²SCAN, the best at each charge that the defect held. A relaxation stops, often at its first step in the second functional, once it is predicted to gain under 4 meV more in the first or 8 meV in the second, and that gain is counted. One that runs out of steps may have up to 50 meV left. The size correction (after Kumagai and Oba) uses a static permittivity of 6.1 to 14.8 by axis.", "This Sm has no valence electron left to give once the defect's charge is −3, so at −1 the further holes are on the host's atoms. Only the nearest neighbours are listed, so longer bonds may be left out.", "The remaining notes are on the crystal's structure and ground state.", "Where empty 5f levels set the gap, that in r²SCAN can be far narrower than a hybrid functional's, and we haven't tested it against measurement.", "With spin–orbit coupling a gap in r²SCAN is usually too narrow, so it needn't be nearer the real one than the gap without."], "caution": "Some of these results are doubtful; see the notes after them.", "structure": {"cell": {"a": 4.34, "c": 13.2}, "sites": [["K", "4e", 0, 0, 0.3491], ["U", "2a", 0, 0, 0], ["O", "4c", 0, 0.5, 0], ["O", "4e", 0, 0, 0.146]], "relaxed_in": "r²SCAN", "starting_structure": "a measured one from the Crystallography Open Database"}, "values": {"host_band_gap_eV": 3.92, "stable_charges": [0, -1, -2, -3], "transition_levels": [{"charges": "0/-1", "above_valence_band_eV": 1.2, "below_conduction_band_eV": 2.72}, {"charges": "-1/-2", "above_valence_band_eV": 1.95, "below_conduction_band_eV": 1.97}, {"charges": "-2/-3", "above_valence_band_eV": 3.12, "below_conduction_band_eV": 0.8}]}, "ground_state": {"method": "r²SCAN", "program": "our DFT code", "energy_above_hull_meV_per_atom": 0, "magnetic_order": "none"}, "notes_on_the_results": {"notes": ["VASP then ran HSE06 on four of the defect's structures and on the perfect cell, with the atoms held. Those are the states that were stable in r²SCAN or might become so, and the hybrid hasn't tested any other charge. The valence-band top is the perfect cell's highest level, moved by r²SCAN's step from its k-point to the true top, and the gap of 3.9 eV is HSE06's by our DFT code. These values leave out spin–orbit coupling, which narrows the ground state's gap by 0.57 eV.", "As the Fermi level rises through the gap, the defect's charge goes from 0 to −1, then −2, then −3. (0/−1) lies 1.20 eV above the valence-band top and 2.72 eV below the conduction-band bottom. (−1/−2) lies 1.95 eV above the valence-band top and 1.97 eV below the conduction-band bottom. (−2/−3) lies 3.12 eV above the valence-band top and 0.80 eV below the conduction-band bottom. No positive state was found to be stable in the gap.", "Counting from the valence-band top, the study from r²SCAN's energies, in the same gap, has (0/−1) at 1.27 eV; (−1/−2) at 1.54 eV; (−2/−3) at 3.23 eV.", "At a charge of −3, it has 6 O at 2.24 to 2.33 Å, where U had 6 O at 1.93 to 2.17 Å. At a charge of −2, with one unpaired electron and 92% of the atoms' spin on two O, it has 6 O at 2.16 to 2.32 Å, where U had 6 O at 1.93 to 2.17 Å. At a charge of −1, it has 6 O at 2.10 to 2.44 Å, where U had 6 O at 1.93 to 2.17 Å, and one O atom has moved 1.4 Å off its site, and two O have formed a bond of 1.49 Å. At a charge of 0, with one unpaired electron and 68% of the atoms' spin on one O, it has 6 O at 2.10 to 2.39 Å, where U had 6 O at 1.93 to 2.17 Å, and one O atom has moved 1.3 Å off its site, and two O have formed a bond of 1.45 Å.", "At a charge of 0, HSE06 leaves a force of 1.1 eV/Å, net of any in the perfect cell, on an atom, so that state might gain up to some tenths of an eV by relaxing.", "The 4f electrons of Sm are held in the core, so any band edge, level or trapping that they would bring is left out. Much of the conduction-band bottom lies on U, whose 5f levels r²SCAN misplaces, so the defect's levels are less sure than usual.", "In the study in r²SCAN, the last electron at a charge of −3 is bound hardly more deeply, if at all, than one that traps itself in the perfect crystal, which gains 0.76 eV with its self-interaction avoided. So it may belong or pass to the host, and that charge may not be stable. HSE06 often makes so wide a gap too narrow, by a few tenths of an eV or, in the widest, by over 2 eV, so levels may lie further from one edge or both than is given, and one just inside the true gap may be missed."]}, "run_times": {"this_property": ["Our DFT code, r²SCAN single point (7 atoms, 72 k-points): 5 s on 4 vCPUs (AMD EPYC).", "Our DFT code, HSE06 single point (7 atoms, 72 k-points): 16 s on 16 vCPUs (AMD EPYC).", "Our DFT code, r²SCAN single point with band energies (7 atoms, 147 k-points, bands at 4 k-points): 8 s on 4 vCPUs (AMD EPYC).", "Our DFT code, r²SCAN DFPT Γ-point phonons, permittivity and Born charges with their ground state (7 atoms, 147 k-points, 256-point k-mesh for the field's response in a reduced basis, 576-point k-mesh for the sum of the electric susceptibility): 1.9 min on 16 vCPUs (AMD EPYC).", "pydefect, finite-size charge corrections, 23 runs: 2 to 3 s each on 4 vCPUs (AMD EPYC), summing to 51 s.", "Its runs, timed or not, include those on the perfect crystal, and the semilocal search for the defect's structures."]}}